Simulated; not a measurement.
{"formula": "LiTlS", "space_group": "P4/nmm", "property": "point defect", "of": {"defect": "Li on Tl's site"}, "method": {"name": "r²SCAN+rVV10 supercell at one k-point, searched from several starting structures in PBEsol, corrected for its size, and set against HSE06's band edges", "program": "VASP 6.6.1, with our DFT code for the band edges and the permittivity, and pydefect 0.10.1 for the correction"}, "notes": ["Charges from +2 to −2 were calculated, in a supercell of 48 atoms whose images lie 11.1 Å apart. There, at one mean-value k-point, away from Γ, VASP relaxed 16 defect structures with PBEsol, and then, with r²SCAN+rVV10, the best at each charge that the defect held. A relaxation stops, often at its first step in the second functional, once it is predicted to gain under 4 meV more in the first or 8 meV in the second, and that gain is counted. One that runs out of steps may have up to 50 meV left. The size correction (after Kumagai and Oba) uses a static permittivity of 12 to 83 by axis.", "An electron that might trap itself beside it wasn't sought. Only the nearest neighbours are listed, so longer bonds may be left out.", "The remaining notes are on the crystal's structure and ground state.", "The gap in r²SCAN+rVV10 is typically 20 to 30% too narrow, by our tests.", "With spin–orbit coupling a gap in r²SCAN+rVV10 is usually too narrow, so it needn't be nearer the real one than the gap without."], "caution": "Some of these results are doubtful; see the notes after them.", "structure": {"origin_choice": 2, "cell": {"a": 3.919, "c": 8.35}, "sites": [["Li", "2a", 0.75, 0.25, 0], ["Tl", "2c", 0.25, 0.25, 0.3427], ["S", "2c", 0.25, 0.25, 0.8288]], "relaxed_in": "r²SCAN+rVV10", "starting_structure": "a calculated one, made by putting other elements into a structure from the Materials Project or the Crystallography Open Database and relaxing it with the learned potential PET-OMat"}, "values": {"host_band_gap_eV": 1.51, "stable_charges": [0], "transition_levels": [], "formation_energy_with_fermi_level_at_valence_band_top_eV": {"+2": 0.73, "0": 0.72}, "formation_energy_with_fermi_level_in_mid_gap_eV": 0.72, "growth_for_these_energies": {"favours_the_defect": "most", "chemical_potentials_from_elements_at_0_K_eV": {"Li": -1.64, "Tl": 0.0}, "in_equilibrium_with": ["the phases into which the crystal would decompose, in its place", "solid Li₂S from the Materials Project", "solid Tl₂S from the Materials Project"]}}, "ground_state": {"method": "r²SCAN+rVV10", "program": "our DFT code", "energy_above_hull_meV_per_atom": 34, "magnetic_order": "none"}, "notes_on_the_results": {"notes": ["Aligned by the mean electrostatic potential, HSE06's valence-band top lies 0.24 eV below r²SCAN+rVV10's, and its conduction-band bottom 0.06 eV above r²SCAN+rVV10's, whose gap is 1.21 eV with the supercell's settings. These values leave out spin–orbit coupling, which narrows the ground state's gap by 0.15 eV. Unless it is said below, a deep level stays put while those edges move, so its depth changes by that edge's shift.", "The defect is neutral at every Fermi level, with no level in the gap. No positive state was found to be stable in the gap (though +2 misses by only 0.01 eV).", "At a charge of 0, it has 4 S at 2.68 to 2.77 Å and 4 Li at 2.81 to 2.85 Å, where Tl had 4 S at 3.12 Å and 4 Li at 3.47 Å, and lies 0.9 Å off the site.", "At a charge of +2 it or the atoms near it can rearrange, but the best such structure that was found misses being stable by 0.01 eV where it comes nearest: it has 4 S at 2.52 to 2.61 Å and 4 Li at 2.79 to 3.65 Å, where Tl had 4 S at 3.12 Å and 4 Li at 3.47 Å, and lies 0.8 Å off the site, and 2 S atoms have moved 0.9 Å towards the defect's site, and two S have formed a bond of 2.15 Å.", "These energies put the crystal 34 meV per atom above its competing phases of other formulas, so it is taken as level with them, which narrows the chemical potentials' range or fixes them."], "on_the_method": {"known_error": "This sort of defect wasn't checked systematically, but donors' levels deeper than 0.1 eV were 0.4 eV from measured ones on average, and anion vacancies' 0.6 eV; formation energies were 0.5 eV off for Schottky and Frenkel pairs, nearly all in halides, and a like calculation of neutral oxygen vacancies was 0.8 eV off."}}, "run_times": {"this_property": ["Our DFT code, r²SCAN single point, 2 runs (6 atoms): 5 s (64 k-points) and 7 s (294 k-points) on 4 vCPUs (Intel Xeon).", "Our DFT code, r²SCAN single point with band energies, 4 runs (6 atoms): from 5 s (64 k-points, bands at 20 k-points) to 8 s (64 k-points, bands at 64 k-points) on 4 vCPUs (Intel Xeon), summing to 24 s.", "Our DFT code, HSE06 single point with band energies (6 atoms, 128 k-points, bands at 4 k-points): 35 s on 16 vCPUs (Intel Xeon).", "Our DFT code, r²SCAN DFPT Γ-point phonons, permittivity and Born charges with their ground state (6 atoms, 128 k-points, further k-points of its own for the field's response): 31 s on 16 vCPUs (Intel Xeon).", "Our DFT code, r²SCAN DFPT Γ-point phonons with their ground state (6 atoms, 432 k-points): 33 s on 16 vCPUs (Intel Xeon).", "pydefect, finite-size charge corrections, 16 runs: 2 to 4 s each on 4 vCPUs (AMD EPYC), summing to 39 s.", "Its runs, timed or not, include those on the perfect crystal, and any on an element, but not those behind its hull of competing phases."]}}